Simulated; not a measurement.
{"formula": "HgC3NH4Cl2", "space_group": "P-1", "property": "orbital make-up of the electronic states", "method": {"name": "r²SCAN+rVV10, with Löwdin's projections of the states", "program": "our DFT code", "known_error": "In our tests on 61 crystals, our DFT code and VASP agreed within 0.05 eV on a centre and 1 point on a share nine times in ten, but another choice of orbitals often changes a share by 10 to 60% of itself, and typically moves a centre by 0.1 eV, or by 0.3 for an early metal's d and 0.7 for a metal's p."}, "notes": ["Our DFT code projects the states on free atoms' orbitals, made orthogonal by Löwdin's method, and our own script averages over energy, so counts and shares are approximate.", "A shell's centre is the mean energy of the middle 80% of its filled states, over all its element's atoms, and its marks are the means around their 10% and 90% points. Its count includes its share of the bonds, so a formally empty shell has one too.", "Energies are from the valence-band top, and states are counted down to −12 eV, or −17 for Hg 5d. A shell may have gaps between its marks, so its centre is a mean and needn't be a level. Weight in a distant band can pull a mark far out, and the centre too.", "The shares of the highest filled and the lowest empty state are means over any states that are degenerate with them. Those within 0.3 eV can differ, since a flatter band nearby can outweigh that state.", "The rest of the states lies in shells that aren't named, such as most elements' outer s, or in no orbital, as between the atoms. Most metals' empty p shells aren't projected on, so their neighbours' counts and shares take in part of that weight.", "These states are calculated without spin–orbit coupling, which would split Hg 5d.", "The remaining notes are on the crystal's structure and ground state.", "In a crystal of molecules, the gap in r²SCAN+rVV10 was typically 35 to 45% narrower than by G₀W₀ in our tests."], "caution": "Some of these results are doubtful; see the notes after them.", "structure": {"cell": {"a": 3.843, "b": 8.017, "c": 9.953, "alpha": 80.62, "beta": 86.34, "gamma": 80.18}, "sites": [["N", "2i", 0.0171, 0.3779, 0.1152], ["H", "2i", 0.083, 0.4111, 0.6765], ["H", "2i", 0.1038, 0.7868, 0.0079], ["H", "2i", 0.2535, 0.6991, 0.2443], ["H", "2i", 0.3492, 0.4768, 0.3091], ["Hg", "2i", 0.1337, 0.1245, 0.3101], ["C", "2i", 0.0565, 0.6579, 0.0048], ["C", "2i", 0.0751, 0.5363, 0.123], ["C", "2i", 0.1547, 0.5779, 0.2567], ["Cl", "2i", 0.3009, 0.7816, 0.5259], ["Cl", "2i", 0.3963, 0.0161, 0.819]], "relaxed_in": "r²SCAN+rVV10", "starting_structure": "a measured one from the Crystallography Open Database"}, "values": {"filled_shells": {"N 2p": {"electrons_per_atom": 3.6, "centre_eV": -4.24, "lower_mark_eV": -9.7, "upper_mark_eV": -0.7}, "H 1s": {"electrons_per_atom": 0.7, "centre_eV": -5.2, "lower_mark_eV": -10.9, "upper_mark_eV": -2.8}, "Hg 5d": {"electrons_per_atom": 9.9, "centre_eV": -5.48, "lower_mark_eV": -6.2, "upper_mark_eV": -3.7}, "C 2p": {"electrons_per_atom": 2.9, "centre_eV": -4.84, "lower_mark_eV": -9.5, "upper_mark_eV": -1.3}, "Cl 3p": {"electrons_per_atom": 5.6, "centre_eV": -1.85, "lower_mark_eV": -4.5, "upper_mark_eV": -0.7}}, "shares_within_0.3_eV_of_the_valence_band_top_percent": {"N 2p": 32, "Cl 3p": 30, "C 2p": 15, "Hg 5d": 9, "H 1s": 3, "the rest": 9}, "shares_within_0.3_eV_of_the_conduction_band_bottom_percent": {"N 2p": 50, "C 2p": 36, "H 1s": 3, "Cl 3p": 2, "the rest": 8}, "shares_of_the_highest_filled_state_percent": {"Cl 3p": 34, "N 2p": 31, "C 2p": 14, "Hg 5d": 10, "H 1s": 3, "the rest": 9}, "shares_of_the_lowest_empty_state_percent": {"N 2p": 47, "C 2p": 32, "Cl 3p": 5, "H 1s": 3, "the rest": 14}}, "ground_state": {"method": "r²SCAN+rVV10", "program": "our DFT code", "energy_above_hull_meV_per_atom": 227, "magnetic_order": "none"}, "notes_on_the_results": {"notes": ["What a shell has below the lowest energy that is counted, as in the 2s bands of N, O and F, is left out, so its count can be short. That limit may run through a band here, so the marks and centres of H 1s may depend on it."]}, "run_times": {"this_property": ["Our DFT code, r²SCAN+rVV10 single point with density of states (22 atoms, 84 k-points, 630-point k-mesh for the density of states): 39 s on 16 vCPUs (AMD EPYC)."]}}